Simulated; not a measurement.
{"material": "amorphous Zr₅₅Zn₄₀Co₅", "nominal_atomic_percent": {"Co": 5.0, "Zn": 40.0, "Zr": 55.0}, "how_its_cells_were_made": "The learned potential PET-OMat-S 1.0 cooled 6 melts of about 100 atoms (starting temperature 1700 to 1900 K) at 13 to 15 K/ps, with its pressure corrected to DFT's, to 45% of their starting temperature, and then to 300 K in a few ps. VASP, in r²SCAN at one k-point, with collinear spin from a ferromagnetic start, then relaxed each glass's atoms and volume at 0 K. So fast a quench leaves more disorder than a real glass has, and the composition may really crystallise or unmix.", "cell": "Number 4 of 6. One cell's values scatter about the glass's.", "atoms_in_the_cell": {"Co": 6, "Zn": 40, "Zr": 55}, "structure": {"method": "A learned potential's quench, relaxed in r²SCAN by VASP.", "cubic_cell_side_angstrom": 12.379, "positions_angstrom": {"Co": [[10.8, 5.99, 4.39], [9.97, 10.63, 2.19], [0.83, 11.19, 10.57], [2.94, 10.0, 10.37], [11.26, 1.96, 1.08], [4.68, 6.05, 7.44]], "Zn": [[9.42, 8.46, 7.7], [7.36, 2.57, 6.75], [6.24, 8.94, 12.33], [3.83, 0.09, 10.65], [10.78, 11.95, 10.43], [10.58, 8.63, 0.66], [4.59, 10.78, 4.86], [3.22, 5.07, 0.43], [0.58, 3.49, 9.14], [2.68, 3.54, 10.8], [5.85, 6.89, 1.31], [10.88, 2.14, 10.67], [2.27, 5.14, 8.13], [5.96, 7.14, 10.28], [2.79, 1.83, 8.99], [11.09, 6.68, 11.55], [1.04, 1.12, 1.65], [6.11, 7.15, 3.7], [11.54, 2.2, 5.69], [4.88, 10.14, 7.21], [10.1, 6.29, 2.05], [6.92, 0.25, 10.74], [1.99, 4.4, 2.57], [7.82, 8.81, 9.88], [6.76, 9.6, 4.88], [10.74, 8.33, 3.21], [4.29, 3.5, 7.72], [9.56, 5.99, 6.95], [12.29, 10.11, 3.57], [2.45, 2.18, 3.66], [4.69, 2.46, 5.43], [4.16, 5.41, 9.95], [6.58, 12.34, 5.43], [7.01, 2.36, 4.06], [1.82, 9.01, 2.07], [3.32, 0.24, 5.71], [10.41, 11.02, 7.61], [1.62, 7.16, 6.75], [9.12, 2.32, 2.68], [11.09, 4.58, 10.36]], "Zr": [[3.29, 8.01, 8.84], [9.33, 0.79, 0.23], [8.2, 3.14, 10.59], [4.78, 9.49, 2.49], [11.92, 6.83, 8.74], [0.43, 3.65, 0.17], [8.53, 7.38, 4.87], [11.85, 11.15, 0.64], [6.7, 4.65, 8.61], [1.1, 1.08, 11.15], [5.56, 11.68, 0.54], [11.51, 8.18, 6.0], [2.22, 11.65, 3.3], [9.27, 0.71, 5.81], [1.82, 2.37, 6.48], [7.79, 11.89, 2.82], [1.44, 6.01, 10.83], [10.49, 9.24, 10.18], [0.48, 9.77, 8.29], [6.64, 2.12, 1.05], [2.63, 11.08, 0.37], [7.64, 10.67, 7.67], [8.03, 8.77, 2.26], [6.14, 5.0, 5.53], [4.87, 0.68, 3.12], [7.69, 5.04, 2.56], [3.01, 4.91, 5.32], [9.3, 3.97, 5.01], [10.01, 3.38, 8.03], [6.64, 7.69, 7.55], [3.68, 7.98, 12.05], [0.86, 8.81, 11.32], [6.04, 4.74, 12.07], [11.03, 0.4, 3.2], [8.94, 6.18, 9.61], [0.27, 11.87, 5.83], [8.47, 10.49, 12.16], [0.84, 6.92, 4.02], [3.51, 2.04, 0.73], [5.4, 0.73, 7.91], [9.78, 4.07, 0.47], [5.22, 2.44, 10.4], [0.51, 6.53, 1.3], [11.79, 3.66, 3.18], [12.18, 4.86, 6.35], [5.42, 10.24, 9.94], [3.52, 6.71, 2.74], [2.58, 11.54, 8.23], [2.11, 9.56, 5.46], [4.35, 7.81, 5.63], [4.85, 3.95, 2.8], [8.69, 0.83, 8.82], [8.31, 7.0, 12.28], [9.62, 10.35, 4.91], [12.1, 0.83, 8.32]]}}, "density": {"method": "The volume that VASP's r²SCAN gave after the learned potential's quench.", "known_error": "Against 31 measured amorphous metals it was 3% high on average, and its root-mean-square error in a change was 9%.", "g_per_cm3": 6.99}}